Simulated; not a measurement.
{"material": "amorphous SiO₂/largely crystalline HfO₂ with an oxide layer of 75% Ga and 25% Tl", "family": "dipole layers between amorphous silica and largely crystalline hafnia", "design": {"dopant": "Tl", "codopant": "Ga", "share": 75}, "added_cations_1e14_per_cm2": {"Ga": 5.44, "Tl": 1.81}, "method": "Learned potentials made this structure. NEP89 quenched the two films, and PET-MAD relaxed them, and then, with every mass set to 25 u, melted the middle of the stack at 5000 K, held it at 3200 K for 4.5 ps, cooled it to 1400 K in 9 ps and then to 100 K, and relaxed it. r²SCAN at 500 eV (PAW, Γ point, dipole correction) then relaxed it for up to 12 steps, towards 0.12 eV/Å. Atoms tagged 0 stayed where the potentials put them, and those tagged 2 moved as one body. The undoped stacks' and crystalline oxides' values were calculated beforehand in the DFT code, with the same PAW files. A threshold shift is the vacuum step of a blank, which is the same stack with a layer of HfO₂, less this stack's.", "check_against_measurements": "This method missed its check: for six elements, differences between mean shifts were 0.32 V off, where 0.25 was allowed and predicting no change gives 0.44. That supports a large change's direction, and not its size. The other quantities are unchecked. No measured shift was compared for Ga. No measured shift was compared for Tl.", "limits": "There is no silicon channel, gate metal or fixed charge, and the layer was put at the interface by hand. The potentials have no explicit long-range electrostatics. PET-MAD's energies favour large dipoles more than r²SCAN's do, so it probably exaggerates differences between layers. The slab's free faces can set its gap. The melt's height is fixed by an assumed volume for each oxide, which the added thickness mostly repeats.", "note": "This is one small glass. Its step scatters from glass to glass by 0.6 to 1.2 V, depending on the layer, so only the mean of many is a prediction. A state's shares are as the DFT code divides it among the atoms, and another division would give other shares.", "zero_of_the_shifts": "The blank only adds HfO₂ to HfO₂, which should shift nothing, yet its vacuum step lies 0.26 ± 0.05 V from that of the stack with no layer, for an unknown cause. So the zero of these shifts is unsure by about that much, and those from the blank were mostly more negative than the measured ones.", "threshold_shift_of_all_cells_V": {"mean": -0.435, "standard_error": 0.077, "cells": 125, "mean_from_the_stack_with_no_layer": -0.174}, "r2SCAN": {"vacuum_step_hafnia_less_silica_eV": -0.762, "slab_gap_eV": 4.075, "highest_filled_state_shares": {"O": 0.94, "Si": 0.0, "Hf": 0.04, "Ga": 0.01, "Tl": 0.0}, "lowest_empty_state_shares": {"O": 0.41, "Si": 0.0, "Hf": 0.56, "Ga": 0.01, "Tl": 0.02}, "threshold_shift_V": -0.383, "largest_force_left_eV_per_angstrom": 0.081, "dopants": {"Ga": {"effective_coordination_number": 4.41, "oxygen_bond_angstrom": 1.882, "share_of_its_oxygens_on_Si": 0.3, "share_of_its_oxygens_on_Hf": 0.78}, "Tl": {"effective_coordination_number": 7.57, "oxygen_bond_angstrom": 2.942, "share_of_its_oxygens_on_Si": 0.81, "share_of_its_oxygens_on_Hf": 0.44}}, "Si_O_Si_bridges": 42, "oxygens_on_one_Si": 12, "O_O_bonds": 0}, "structure_from_the_learned_potentials": {"cell_angstrom": [10.5, 10.5, 28.0], "elements": "O O O O O O O O O Si O O Si Si O Si Si Si O O O O O O O Si O O O O O Si O O O O O O O O O O Si Si Si O Si O O O Si O O O Si Si O O Si Si Si O Si O Si Si O O Si O Si Si O Hf O O Hf Hf Hf O O Hf Hf O O O O Hf O O O O Hf Hf Hf Hf Hf O O O O Hf Hf O O O Hf O Hf O O O Hf Hf O O Hf O O Hf O Hf O O O Hf Hf O O O O O O Hf O O O O O O O O O O Ga O Ga O Ga Tl Ga O Ga O O O Ga O O Tl O O", "tags": "011011101101010001010010001001110010000111001101111111010001000001001111211122121221111211221111112221122222122211212222221212211111221222121111111111111111111111", "positions_angstrom": [[2.528, 2.356, 7.62], [2.356, 7.809, 10.946], [9.396, 0.711, 10.297], [9.384, 2.866, 5.347], [2.718, 3.214, 11.815], [0.272, 4.273, 11.576], [8.583, 6.715, 14.449], [5.701, 1.542, 8.005], [4.528, 1.867, 10.411], [2.283, 8.512, 9.488], [9.777, 0.232, 5.616], [0.062, 6.924, 11.743], [1.121, 2.605, 8.394], [1.349, 7.832, 12.278], [4.651, 5.591, 5.077], [5.046, 5.304, 8.231], [5.757, 1.38, 6.392], [9.868, 9.797, 9.618], [10.267, 6.33, 7.432], [8.224, 2.238, 12.309], [6.161, 8.542, 7.734], [0.676, 4.146, 8.237], [7.331, 0.865, 16.618], [8.3, 8.687, 6.065], [2.06, 7.514, 8.218], [2.782, 2.344, 6.001], [3.364, 0.831, 12.643], [6.246, 7.569, 5.291], [6.214, 5.723, 7.199], [8.911, 8.692, 10.378], [0.992, 9.534, 9.639], [9.792, 5.556, 11.292], [2.756, 3.814, 5.313], [6.211, 10.37, 5.918], [7.136, 2.086, 10.014], [10.495, 1.789, 7.552], [9.468, 9.701, 8.071], [2.093, 6.323, 5.908], [4.251, 1.66, 5.779], [3.815, 9.054, 9.174], [1.166, 2.275, 9.966], [6.173, 8.51, 10.288], [6.706, 8.83, 6.237], [8.045, 3.649, 5.933], [7.264, 0.23, 15.102], [5.193, 3.016, 12.655], [3.29, 5.213, 5.896], [7.358, 7.852, 12.443], [0.546, 1.873, 12.577], [4.817, 6.633, 9.131], [4.007, 2.156, 11.95], [5.476, 4.006, 9.122], [7.31, 10.38, 11.615], [8.393, 5.462, 12.125], [1.117, 7.121, 6.946], [8.035, 1.24, 11.051], [1.428, 1.684, 5.352], [7.371, 4.934, 5.105], [9.78, 4.975, 8.198], [1.152, 2.92, 11.463], [6.162, 5.963, 5.594], [6.855, 2.518, 5.956], [9.676, 9.382, 6.5], [8.59, 4.231, 7.373], [10.389, 1.69, 5.92], [5.226, 8.223, 9.026], [3.717, 4.89, 7.426], [0.492, 8.458, 6.255], [7.492, 8.824, 11.166], [9.373, 5.413, 9.71], [5.675, 2.391, 9.388], [7.628, 6.424, 13.233], [3.824, 8.989, 22.923], [1.733, 3.374, 16.036], [5.883, 5.648, 16.955], [8.63, 2.784, 17.712], [2.075, 2.589, 22.493], [2.076, 7.838, 22.49], [7.178, 3.92, 17.126], [7.327, 6.548, 22.859], [1.491, 10.072, 15.598], [3.824, 5.174, 21.392], [5.576, 7.837, 22.491], [2.119, 6.969, 13.401], [0.715, 2.282, 17.525], [9.35, 9.919, 17.231], [2.546, 7.961, 17.425], [0.329, 10.424, 21.392], [0.188, 7.57, 18.537], [4.399, 10.466, 16.384], [0.323, 3.739, 22.916], [5.574, 9.304, 21.103], [2.134, 1.428, 18.777], [5.747, 6.559, 18.734], [7.324, 9.371, 17.571], [0.694, 9.014, 17.11], [4.584, 1.886, 16.086], [7.74, 7.676, 18.561], [0.326, 6.55, 22.859], [3.827, 1.299, 22.865], [2.076, 4.053, 21.101], [1.697, 0.582, 13.884], [2.216, 6.449, 15.345], [9.078, 9.308, 21.099], [2.078, 1.326, 20.911], [9.079, 6.579, 20.905], [9.075, 2.587, 22.486], [0.326, 8.991, 22.917], [9.477, 1.414, 16.656], [7.323, 3.737, 22.912], [5.572, 1.325, 20.905], [7.327, 1.298, 22.856], [9.17, 6.242, 18.763], [1.952, 6.362, 18.721], [5.575, 6.576, 20.907], [0.416, 7.378, 15.845], [5.574, 2.588, 22.486], [9.075, 4.056, 21.098], [9.081, 1.328, 20.903], [0.325, 5.173, 21.391], [2.078, 6.575, 20.908], [7.326, 10.421, 21.39], [1.09, 10.322, 18.71], [3.826, 3.74, 22.919], [1.171, 9.361, 12.808], [7.324, 5.173, 21.391], [3.826, 10.422, 21.396], [3.198, 2.552, 17.408], [5.432, 8.385, 17.935], [3.405, 4.814, 15.002], [7.275, 5.15, 19.159], [3.894, 0.467, 19.233], [2.078, 9.302, 21.099], [9.077, 7.84, 22.487], [5.749, 2.588, 17.878], [3.825, 6.548, 22.863], [0.326, 1.298, 22.863], [5.573, 4.054, 21.096], [6.095, 1.09, 14.356], [7.326, 8.989, 22.916], [7.007, 0.026, 19.181], [1.976, 5.217, 17.134], [4.14, 7.35, 15.401], [0.356, 5.188, 19.335], [9.434, 2.24, 13.727], [0.272, 2.051, 15.071], [6.62, 2.884, 13.817], [8.224, 3.323, 14.696], [5.601, 1.212, 19.037], [4.11, 5.556, 11.972], [9.78, 5.912, 15.478], [0.69, 4.841, 14.962], [4.12, 8.704, 16.7], [6.929, 9.196, 15.486], [2.898, 2.055, 14.923], [8.78, 0.588, 14.59], [5.111, 5.51, 15.257], [3.892, 5.799, 19.219], [6.195, 5.792, 13.726], [4.841, 8.977, 13.349], [5.806, 3.547, 15.473], [8.824, 5.38, 16.971]]}, "structure_after_r2SCAN": {"cell_angstrom": [10.5, 10.5, 28.0], "elements": "O O O O O O O O O Si O O Si Si O Si Si Si O O O O O O O Si O O O O O Si O O O O O O O O O O Si Si Si O Si O O O Si O O O Si Si O O Si Si Si O Si O Si Si O O Si O Si Si O Hf O O Hf Hf Hf O O Hf Hf O O O O Hf O O O O Hf Hf Hf Hf Hf O O O O Hf Hf O O O Hf O Hf O O O Hf Hf O O Hf O O Hf O Hf O O O Hf Hf O O O O O O Hf O O O O O O O O O O Ga O Ga O Ga Tl Ga O Ga O O O Ga O O Tl O O", "tags": "011011101101010001010010001001110010000111001101111111010001000001001111211122121221111211221111112221122222122211212222221212211111221222121111111111111111111111", "positions_angstrom": [[2.528, 2.356, 7.62], [2.46, 7.76, 10.89], [9.434, 0.692, 10.262], [9.384, 2.866, 5.347], [2.825, 3.073, 11.831], [0.424, 4.185, 11.513], [8.88, 6.545, 14.373], [5.701, 1.542, 8.005], [4.505, 1.786, 10.294], [2.342, 8.511, 9.471], [9.777, 0.232, 5.616], [0.23, 6.81, 11.744], [1.121, 2.605, 8.394], [1.526, 7.712, 12.255], [4.651, 5.591, 5.077], [5.046, 5.304, 8.231], [5.757, 1.38, 6.392], [9.932, 9.776, 9.603], [10.267, 6.33, 7.432], [8.31, 2.133, 12.315], [6.161, 8.542, 7.734], [0.676, 4.146, 8.237], [7.884, 0.506, 16.476], [8.3, 8.687, 6.065], [2.06, 7.514, 8.218], [2.782, 2.344, 6.001], [3.448, 0.616, 12.487], [6.246, 7.569, 5.291], [6.214, 5.723, 7.199], [9.022, 8.641, 10.365], [1.056, 9.541, 9.62], [9.953, 5.467, 11.262], [2.756, 3.814, 5.313], [6.211, 10.37, 5.918], [7.136, 2.05, 10.042], [10.495, 1.789, 7.552], [9.468, 9.701, 8.071], [2.093, 6.323, 5.908], [4.251, 1.66, 5.779], [3.87, 9.06, 9.154], [1.239, 2.207, 9.936], [6.262, 8.42, 10.288], [6.706, 8.83, 6.237], [8.045, 3.649, 5.933], [7.714, -0.071, 14.961], [5.354, 2.705, 12.536], [3.29, 5.213, 5.896], [7.544, 7.726, 12.407], [0.649, 1.737, 12.498], [4.823, 6.626, 9.13], [4.082, 1.972, 11.869], [5.496, 3.998, 9.116], [7.385, 10.291, 11.582], [8.579, 5.315, 12.091], [1.117, 7.121, 6.946], [8.066, 1.169, 11.02], [1.428, 1.684, 5.352], [7.371, 4.934, 5.105], [9.78, 4.975, 8.198], [1.271, 2.818, 11.438], [6.162, 5.963, 5.594], [6.855, 2.518, 5.956], [9.676, 9.382, 6.5], [8.59, 4.231, 7.373], [10.389, 1.69, 5.92], [5.266, 8.204, 9.042], [3.717, 4.89, 7.426], [0.492, 8.458, 6.255], [7.6, 8.728, 11.148], [9.431, 5.4, 9.713], [5.689, 2.381, 9.377], [7.859, 6.293, 13.191], [4.435, 8.656, 22.732], [2.134, 3.153, 15.903], [6.422, 5.234, 16.767], [9.124, 2.469, 17.5], [2.686, 2.255, 22.302], [2.687, 7.504, 22.3], [7.724, 3.522, 16.665], [7.938, 6.215, 22.668], [1.678, 9.979, 15.579], [4.436, 4.84, 21.202], [6.187, 7.504, 22.3], [2.404, 6.868, 13.314], [1.221, 1.964, 17.422], [9.828, 9.543, 17.169], [3.02, 7.64, 17.21], [0.94, 10.091, 21.201], [0.742, 7.233, 18.452], [4.729, 10.111, 16.148], [0.934, 3.406, 22.726], [6.185, 8.971, 20.912], [2.692, 1.127, 18.625], [6.35, 6.17, 18.548], [7.825, 9.006, 17.399], [1.156, 8.704, 17.071], [4.943, 1.556, 15.921], [8.306, 7.301, 18.311], [0.937, 6.216, 22.668], [4.438, 0.966, 22.674], [2.687, 3.72, 20.91], [1.848, 0.418, 13.828], [2.61, 6.214, 15.219], [9.689, 8.975, 20.908], [2.689, 0.993, 20.72], [9.69, 6.246, 20.714], [9.686, 2.253, 22.295], [0.937, 8.658, 22.726], [10.038, 1.043, 16.606], [7.934, 3.404, 22.721], [6.183, 0.992, 20.714], [7.938, 0.965, 22.665], [9.72, 5.846, 18.585], [2.515, 6.052, 18.574], [6.186, 6.243, 20.717], [0.808, 7.142, 15.733], [6.185, 2.254, 22.295], [9.686, 3.723, 20.907], [9.692, 0.995, 20.712], [0.936, 4.84, 21.2], [2.689, 6.242, 20.717], [7.937, 10.088, 21.199], [1.597, 10.029, 18.648], [4.437, 3.407, 22.728], [1.28, 9.209, 12.809], [7.936, 4.84, 21.2], [4.437, 10.089, 21.206], [3.663, 2.337, 17.254], [5.946, 8.011, 17.771], [3.724, 4.557, 14.778], [7.881, 4.864, 19.06], [4.477, 0.187, 19.008], [2.689, 8.968, 20.908], [9.688, 7.506, 22.296], [6.265, 2.214, 17.562], [4.436, 6.215, 22.672], [0.937, 0.965, 22.672], [6.184, 3.721, 20.906], [6.5, 0.793, 14.276], [7.937, 8.656, 22.725], [7.567, -0.309, 18.993], [2.447, 4.95, 16.96], [4.583, 7.005, 15.256], [0.953, 4.836, 19.144], [9.658, 2.041, 13.691], [0.576, 1.904, 14.983], [6.841, 2.58, 13.617], [8.449, 3.086, 14.688], [6.203, 0.926, 18.829], [4.312, 5.372, 11.97], [10.167, 5.721, 15.288], [1.079, 4.63, 14.806], [4.641, 8.35, 16.552], [7.358, 8.897, 15.324], [3.212, 1.777, 14.8], [9.197, 0.309, 14.364], [5.45, 5.18, 15.149], [4.47, 5.458, 19.018], [6.476, 5.574, 13.63], [5.029, 8.928, 13.305], [6.028, 3.234, 15.213], [9.321, 5.032, 16.771]]}, "run_times": ["melt and quench of 2 cells with the learned potential PET-MAD, 64 runs (162 atoms): 3,101 to 7,456 s each on 4 vCPUs (AMD EPYC, Intel Xeon).", "r²SCAN relaxation, 126 runs (162 atoms): 112 to 1,014 s each on 16 vCPUs (AMD EPYC, Intel Xeon).", "HSE06 single point, 4 runs (162 atoms): 435 to 557 s each on 16 vCPUs (AMD EPYC)."]}